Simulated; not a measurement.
{"formula": "Sb", "space_group": "R-3m", "property": "the elastic constants, and the bulk, shear and Young's moduli", "method": {"name": "small strains, starting from the crystal as relaxed in revTPSS", "program": "VASP 6.6.1", "run_in": "revTPSS", "as_run": ["VASP strained the relaxed crystal, in revTPSS."], "in_general": "The cell is strained slightly along each independent direction, its atoms are relaxed, and the elastic constants are read from the stresses, in the ground state's own method and magnetic order. The moduli are Hill's means for a dense polycrystal at 0 K. They say how a perfect crystal gives at first, and nothing of when it yields or breaks. Our DFT code, VASP or ABINIT gives the forces and stresses, and our own scripts fit the constants to them. Outside our DFT code they also relax the atoms, and they correct VASP's stress for its cutoff."}, "notes": ["VASP strained the relaxed crystal, in revTPSS."], "caution": "Some of these results are doubtful; see the notes after them.", "values": {"bulk_modulus_in_GPa": null, "shear_modulus_in_GPa": null, "Young's_modulus_in_GPa": null}, "structure": {"cell": {"a": 4.374, "c": 11.294}, "sites": [["Sb", "6c", 0, 0, 0.2347]], "relaxed_in": "revTPSS", "starting_structure": "a measured one from the Crystallography Open Database"}, "notes_on_the_results": {"notes": ["Stiffness: no reliable result. The energy jumps in a strained cell, as it does where the electrons end in another state, so the stresses give no reliable elastic constants.", "A linear fit to the stresses all the same gives, in GPa, C₁₁ = 91.3, C₁₂ = 21.5, C₁₃ = 23.4, C₃₃ = 42.8, C₄₄ = 37.7, C₁₄ = −21.9 (atoms relaxed under strains of about 1%, x along a and y in the plane of a and b). Hill's mean of those gives a bulk modulus of 37.9 GPa and a shear modulus of 26.8 GPa. These numbers may be far off, and don't count as results."]}, "run_times": {"this_calculation": ["The learned potential PET-OMat, finite-difference Hessian to precondition DFT's relaxation, 4 runs (2 atoms): 6 to 7 s each on 4 vCPUs (AMD EPYC), summing to 27 s.", "VASP, revTPSS relaxation in a fixed cell for the elastic constants, 4 runs (2 atoms, 19×19×19 k-mesh): from 9.8 min to 17 min (both of those: 3 steps) on 32 vCPUs, summing to 49 min.", "Together these used 26 vCPU-hours."]}}